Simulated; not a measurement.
{"formula": "Hf2MoPt", "space_group": "Fm-3m", "property": "relaxed structure and formation energy", "method": {"name": "r²SCAN", "program": "dft", "known_error": "On alloys and other crystals with few anions or none in our tests, it missed measured formation enthalpies by 0.05 eV per atom and volumes by 1.5% on average. Its competing phases and elements may have used any of our builds. Put on one zero, their energies agreed within 0.13 meV per atom in nine of ten, but about one magnetic run in fifty ended in another state."}, "notes": ["A learned potential took the relaxation's first steps, and DFT finished it. No distortion of lower symmetry was looked for, except any that an order of spins or orbitals brings, so the crystal may be unstable against one.", "The values with spin–orbit coupling rest on a further run, with no atom moved. All the others leave it out.", "The hull is built from a list of measured and predicted phases of these elements, in the same method. Most of those were relaxed by a learned potential and then loosely by DFT, which in a few left the potential's cell as it was.", "In our tests the cohesive energies of 22 transition metals missed by 0.4 eV per atom on average, and a compound carries its elements' errors in proportion.", "The states at the Fermi level are averaged over about 0.1 eV.", "The formation energy is relative to hcp Hf, bcc Mo and fcc Pt.", "The relaxed crystal is itself among the listed phases, one from the Materials Project."], "caution": "Some of these results are doubtful; see the notes after them.", "structure": {"cell": {"a": 6.579}, "sites": [["Hf", "8c", 0.25, 0.25, 0.25], ["Mo", "4a", 0, 0, 0], ["Pt", "4b", 0.5, 0.5, 0.5]], "relaxed_in": "r²SCAN", "before_relaxation": {"source": "a calculated one from the Alexandria database", "space_group": "Fm-3m", "cell": {"a": 6.603}, "sites": [["Hf", "8c", 0.25, 0.25, 0.25], ["Mo", "4a", 0, 0, 0], ["Pt", "4b", 0.5, 0.5, 0.5]]}}, "values": {"formation_energy_eV_per_atom": -0.669, "energy_above_hull_meV_per_atom": 16, "cohesive_energy_eV_per_atom": 6.68, "band_gap_eV": 0.0, "states_at_fermi_level_per_eV_per_atom": 0.33, "unenhanced_sommerfeld_coefficient_mJ_per_K2_per_mol_of_atoms": 0.78, "density_g_per_cm3": 15.11, "volume_Å3_per_atom": 17.8, "magnetic_order": "none", "formation_energy_with_spin_orbit_eV_per_atom": -0.678, "band_gap_with_spin_orbit_eV": 0.0, "states_at_fermi_level_with_spin_orbit_per_eV_per_atom": 0.31, "dimensions_of_bonding": 3, "is_polar": false, "nearest_neighbours_Å": {"Hf–Mo": 2.85, "Hf–Pt": 2.85}, "neighbours": {"Hf": "4 Pt at 2.85 Å, 4 Mo at 2.85 Å and 6 Hf at 3.29 Å", "Mo": "8 Hf at 2.85 Å and 6 Pt at 3.29 Å", "Pt": "8 Hf at 2.85 Å and 6 Mo at 3.29 Å"}, "lowest_mixture_of_other_formulas": [{"formula": "HfMo2", "space_group": "Fd-3m", "share_of_atoms": 0.375, "formation_energy_eV_per_atom": -0.166, "structure_is_from": "the Materials Project"}, {"formula": "Hf2Pt", "space_group": "Fd-3m", "share_of_atoms": 0.375, "formation_energy_eV_per_atom": -0.846, "structure_is_by_analogy": true}, {"formula": "HfPt", "space_group": "Cmcm", "share_of_atoms": 0.25, "formation_energy_eV_per_atom": -1.221, "structure_is_from": "the Materials Project"}], "energy_above_that_mixture_meV_per_atom": 16}, "notes_on_the_results": {"notes": ["Another structure of this formula, one from OQMD in space group P4/mmm, lies 7 meV per atom below the crystal. That structure has a formation energy of −0.676 eV per atom and 18.0 Å³ per atom, and is listed with 4 atoms in its primitive cell. On its own mesh of k-points, that structure's gap is zero in r²SCAN.", "No lower state came from starting with parallel or opposed spins."]}, "run_times": {"relaxation_and_ground_state": ["The learned potential PET-MAD, first guess at the structure, which DFT may not use (4 atoms): 27 s on 4 vCPUs (AMD EPYC).", "r²SCAN single point, 8 runs: from 6 s (4 atoms, 8×8×8 k-mesh, light settings) to 20 s (8 atoms, 256 k-points, spin-polarised, light settings) on 4 vCPUs (Intel Xeon), summing to 82 s.", "r²SCAN relaxation, 2 runs (4 atoms, 4 steps): 9 s (8×8×8 k-mesh) and 18 s (14×14×14 k-mesh) on 4 vCPUs (Intel Xeon).", "r²SCAN single point with band energies (4 atoms, 9×9×9 k-mesh, bands at 108 k-points): 10 s on 4 vCPUs (Intel Xeon).", "r²SCAN single point with density of states (4 atoms, 2,000 k-points): 12 s on 4 vCPUs (Intel Xeon).", "r²SCAN+SOC single point with density of states (4 atoms, 2,000 k-points): 8 s on 16 vCPUs (AMD EPYC).", "Together these used 13 vCPU-minutes."]}}